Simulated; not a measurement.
{"formula": "Sr6Pd2Pt", "space_group": "Pnnm", "property": "Bader charges", "method": {"name": "r²SCAN, with Bader's analysis of the density", "program": "our DFT code", "known_error": "In our tests on over 100 crystals, our DFT code's and VASP's mean charges of an element differed by 0.01 e in the median, and by about 0.3 e at most, in perchlorates, where our DFT code's match a calculation with all the electrons."}, "notes": ["Sites are numbered by element in the order of the structure's list, and are given only where an element's atoms differ by 0.05 e or more.", "A Bader charge is not an oxidation state: in a salt it's usually smaller, and in an alloy it also counts how the atoms share the space.", "Our own script averages the atoms' charges, and gives any maximum of the density on a bond between two like atoms of a non-metal or metalloid to those atoms.", "Electrons between the atoms, as in an electride, count as an atom's unless the density has a maximum there.", "The values leave out spin–orbit coupling."], "values": {"mean_charges_e": {"Sr": 1.07, "Pd": -2.14, "Pt": -2.16}, "charges_of_unlike_sites_e": {"Sr1": 0.97, "Sr2": 1.12}, "mean_basin_volumes_Å3": {"Sr": 31.3, "Pd": 55.2, "Pt": 50.9}}, "structure": {"cell": {"a": 7.16, "b": 7.574, "c": 12.871}, "sites": [["Sr", "4g", 0.2249, 0.1692, 0], ["Sr", "8h", 0.2417, 0.6665, 0.1644], ["Pd", "4e", 0, 0, 0.177], ["Pt", "2c", 0, 0.5, 0]], "relaxed_in": "r²SCAN", "starting_structure": "a calculated one from the Alexandria database"}, "ground_state": {"method": "r²SCAN", "program": "our DFT code", "energy_above_hull_meV_per_atom": 40, "magnetic_order": "none"}, "run_times": {"this_property": ["Our DFT code, r²SCAN single point with Bader charges (18 atoms, 144 k-points): 14 s on 16 vCPUs (AMD EPYC)."]}}